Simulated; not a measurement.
{"material": "amorphous SiO₂/largely crystalline HfO₂ with an oxide layer of Ac, at 10.9×10¹⁴ cations/cm²", "family": "thinner and thicker dipole layers between amorphous silica and largely crystalline hafnia", "design": {"dopant": "Ac", "codopant": null, "share": 50, "cations": 12}, "added_cations_1e14_per_cm2": {"Ac": 10.88}, "method": "Learned potentials made this structure. NEP89 quenched the two films, and PET-MAD relaxed them, and then, with every mass set to 25 u, melted the middle of the stack at 5000 K, held it at 3200 K for 4.5 ps, cooled it to 1400 K in 9 ps and then to 100 K, and relaxed it. r²SCAN at 500 eV (PAW, Γ point, dipole correction) then relaxed it for up to 12 steps, towards 0.12 eV/Å. Atoms tagged 0 stayed where the potentials put them, and those tagged 2 moved as one body. The undoped stacks' and crystalline oxides' values were calculated beforehand in the DFT code, with the same PAW files. A threshold shift is the vacuum step of a blank, which is the same stack with a layer of HfO₂, less this stack's. The blank's layer has as many cations as this one. What HSE06 adds to the blank is taken from a blank with eight. No cell was tested for whether bonds still join the silica to the hafnia.", "check_against_measurements": "At this dose the method failed its check. With La, Al and Y, mean shifts from the blank were 0.37 V off, where predicting no shift gives 0.29, though the three came out in the measured order. From the stack with no layer, which wasn't the check's zero, they were 0.20 V off. The measured values were interpolated or scaled from other doses, and the other elements and quantities are unchecked at this one. No measured shift was compared for Ac.", "limits": "There is no silicon channel, gate metal or fixed charge, and the layer was put at the interface by hand. The potentials have no explicit long-range electrostatics. PET-MAD's energies favour large dipoles more than r²SCAN's do, so it probably exaggerates differences between layers. The slab's free faces can set its gap. The melt's height is fixed by an assumed volume for each oxide, which the added thickness mostly repeats.", "note": "This is one small glass. Its step scatters from glass to glass by 0.6 to 1.2 V, depending on the layer, so only the mean of many is a prediction. A state's shares are as the DFT code divides it among the atoms, and another division would give other shares.", "zero_of_the_shifts": "The blank only adds HfO₂ to HfO₂, which should shift nothing, yet its vacuum step lies 0.41 ± 0.05 V from that of the stack with no layer, for an unknown cause. So the zero of these shifts is unsure by about that much, and those from the blank were mostly more negative than the measured ones.", "threshold_shift_of_all_cells_V": {"mean": -0.761, "standard_error": 0.081, "cells": 127, "mean_from_the_stack_with_no_layer": -0.349}, "r2SCAN": {"vacuum_step_hafnia_less_silica_eV": -0.869, "slab_gap_eV": 3.896, "highest_filled_state_shares": {"Si": 0.0, "O": 0.91, "Hf": 0.0, "Ac": 0.08}, "lowest_empty_state_shares": {"Si": 0.0, "O": 0.45, "Hf": 0.53, "Ac": 0.02}, "threshold_shift_V": -0.394, "largest_force_left_eV_per_angstrom": 0.095, "dopants": {"Ac": {"effective_coordination_number": 5.91, "oxygen_bond_angstrom": 2.551, "share_of_its_oxygens_on_Si": 0.32, "share_of_its_oxygens_on_Hf": 0.59}}, "Si_O_Si_bridges": 43, "oxygens_on_one_Si": 10, "O_O_bonds": 0}, "structure_from_the_learned_potentials": {"cell_angstrom": [10.5, 10.5, 32.0], "elements": "Si Si O O Si O Si O Si Si O O O O O O Si O O Si O O Si O O O O O Si O O O O Si O O Si Si O O Si O Si Si O O Si Si O O O O O O Si O O O O O O O Si O O Si O Si Si O O Si O O O Hf Hf O Hf Hf O Hf Hf O O O O O O Hf O O O O O O O O O Hf Hf O O O Hf Hf O O O Hf O O O O Hf O Hf O O Hf Hf O Hf Hf Hf Hf O O O O O Hf O Hf O O O O O Hf O O O Hf O O O O O Ac O O Ac O Ac O Ac O O O Ac O O O O Ac Ac O Ac O Ac Ac Ac Ac", "tags": "101011110001111000100001101100000001100111100011101010011100011000010001112212221112122122111221222121121112122221211122121121211122221121211122111111111111111111111111111111", "positions_angstrom": [[1.983, 6.097, 13.462], [3.743, 7.962, 6.493], [2.393, 10.123, 12.249], [6.683, 7.696, 8.388], [10.404, 5.045, 11.351], [1.247, 7.899, 9.794], [5.906, 8.388, 11.484], [2.734, 5.639, 9.567], [7.82, 4.75, 7.546], [2.595, 2.684, 7.823], [5.491, 1.182, 6.66], [2.856, 2.31, 12.456], [7.085, 8.574, 12.588], [4.479, 8.416, 12.233], [6.078, 9.68, 10.516], [7.615, 5.301, 9.065], [2.109, 6.927, 8.803], [10.08, 1.79, 8.659], [6.142, 6.942, 10.767], [6.416, 6.373, 9.273], [4.412, 10.348, 8.622], [3.906, 3.559, 8.142], [4.159, 0.345, 7.085], [9.298, 8.07, 13.753], [9.4, 8.727, 11.072], [9.396, 4.462, 7.383], [5.424, 2.69, 12.793], [4.452, 1.205, 10.877], [6.806, 7.455, 6.776], [1.114, 6.364, 7.671], [6.284, 1.548, 9.156], [2.072, 2.208, 9.259], [2.573, 7.153, 5.641], [4.028, 4.717, 9.263], [5.128, 5.672, 8.61], [0.159, 3.762, 10.362], [10.106, 7.807, 9.896], [6.64, 1.864, 7.591], [7.368, 5.939, 6.521], [1.324, 5.51, 12.081], [1.685, 1.083, 12.478], [8.156, 3.281, 14.729], [8.695, 8.986, 12.537], [9.496, 8.738, 6.848], [3.752, 9.564, 6.193], [1.523, 3.654, 7.149], [3.22, 9.001, 13.112], [0.573, 2.277, 9.871], [4.341, 3.925, 10.676], [0.493, 5.216, 5.453], [6.324, 6.133, 14.383], [6.892, 3.44, 7.314], [2.202, 7.73, 13.376], [9.544, 8.254, 8.41], [1.056, 6.641, 6.079], [9.866, 6.276, 10.417], [8.766, 0.029, 13.04], [0.614, 1.379, 11.255], [3.296, 7.754, 8.058], [2.926, 1.389, 6.932], [8.011, 1.134, 7.193], [1.123, 1.108, 13.983], [4.292, 2.614, 11.648], [10.473, 7.84, 5.896], [5.292, 7.533, 6.161], [9.605, 1.288, 7.165], [10.063, 10.273, 6.783], [5.319, 0.412, 9.8], [0.107, 3.94, 6.445], [7.954, 8.522, 6.306], [10.096, 2.412, 6.057], [4.936, 5.553, 14.958], [0.625, 2.173, 22.862], [5.896, 5.973, 22.837], [1.947, 4.143, 24.73], [8.667, 0.642, 26.112], [7.069, 2.452, 20.438], [4.665, 7.648, 24.536], [3.42, 0.644, 26.121], [6.081, 2.394, 25.011], [8.17, 1.426, 19.071], [9.644, 0.645, 22.429], [0.797, 8.133, 18.334], [9.918, 4.146, 24.525], [0.499, 5.966, 18.322], [9.917, 0.645, 24.529], [4.716, 2.397, 26.488], [5.855, 9.298, 22.894], [4.666, 0.648, 24.533], [0.834, 5.894, 25.011], [9.944, 4.583, 20.516], [9.588, 3.561, 17.454], [6.081, 2.454, 22.867], [9.915, 7.645, 24.526], [1.946, 7.646, 24.731], [5.168, 3.5, 20.529], [9.964, 2.397, 26.486], [7.524, 9.395, 26.535], [7.524, 5.89, 26.54], [6.939, 7.659, 21.995], [6.081, 9.394, 25.013], [3.599, 4.976, 18.73], [7.245, 7.507, 20.076], [2.274, 2.394, 26.547], [10.309, 7.856, 22.176], [5.021, 0.679, 22.468], [0.632, 7.842, 16.39], [2.275, 9.395, 26.546], [0.215, 0.726, 20.762], [3.419, 7.644, 26.123], [7.196, 0.644, 24.72], [4.666, 4.152, 24.536], [1.946, 0.644, 24.733], [4.834, 7.681, 20.989], [0.833, 2.394, 25.015], [3.347, 5.493, 22.351], [9.388, 4.566, 22.419], [3.566, 2.368, 22.526], [9.965, 9.39, 26.486], [8.67, 7.64, 26.112], [9.122, 5.054, 18.59], [7.523, 2.392, 26.534], [2.058, 1.503, 21.512], [3.734, 7.423, 22.586], [0.832, 9.393, 25.014], [3.707, 2.921, 18.869], [7.196, 4.144, 24.721], [0.494, 9.594, 22.931], [7.414, 4.15, 19.292], [10.272, 7.884, 20.126], [7.193, 7.642, 24.728], [3.419, 4.144, 26.122], [9.965, 5.891, 26.483], [8.669, 4.141, 26.11], [0.472, 5.789, 22.784], [8.584, 9.234, 21.986], [4.716, 5.895, 26.497], [0.123, 10.028, 17.957], [2.273, 5.895, 26.542], [4.741, 4.044, 22.426], [8.547, 6.386, 22.323], [8.545, 2.504, 21.869], [4.718, 9.397, 26.492], [6.079, 5.892, 25.019], [6.029, 0.65, 20.692], [3.476, 5.523, 14.006], [2.682, 7.905, 18.676], [5.246, 2.017, 18.054], [0.923, 5.646, 14.606], [3.88, 1.942, 14.985], [5.925, 0.926, 15.284], [9.281, 4.587, 12.442], [10.32, 9.751, 15.267], [8.015, 6.146, 17.325], [5.775, 6.271, 18.529], [4.524, 6.538, 16.228], [4.199, 9.646, 19.436], [2.774, 1.074, 19.417], [3.359, 10.368, 21.744], [3.802, 9.677, 14.461], [7.264, 2.262, 16.772], [8.211, 10.09, 16.433], [5.95, 8.8, 17.862], [2.009, 3.175, 20.318], [4.98, 4.029, 15.548], [0.425, 1.85, 18.604], [6.14, 9.067, 15.456], [2.478, 2.937, 17.215], [1.763, 5.577, 20.489], [1.96, 7.725, 21.829], [2.248, 5.462, 16.677], [8.181, 9.491, 18.945], [8.831, 5.658, 14.711], [7.894, 2.36, 12.754]]}, "structure_after_r2SCAN": {"cell_angstrom": [10.5, 10.5, 32.0], "elements": "Si Si O O Si O Si O Si Si O O O O O O Si O O Si O O Si O O O O O Si O O O O Si O O Si Si O O Si O Si Si O O Si Si O O O O O O Si O O O O O O O Si O O Si O Si Si O O Si O O O Hf Hf O Hf Hf O Hf Hf O O O O O O Hf O O O O O O O O O Hf Hf O O O Hf Hf O O O Hf O O O O Hf O Hf O O Hf Hf O Hf Hf Hf Hf O O O O O Hf O Hf O O O O O Hf O O O Hf O O O O O Ac O O Ac O Ac O Ac O O O Ac O O O O Ac Ac O Ac O Ac Ac Ac Ac", "tags": "101011110001111000100001101100000001100111100011101010011100011000010001112212221112122122111221222121121112122221211122121121211122221121211122111111111111111111111111111111", "positions_angstrom": [[2.007, 6.151, 13.236], [3.743, 7.962, 6.493], [2.327, 10.21, 12.113], [6.683, 7.696, 8.388], [10.431, 5.068, 11.235], [1.264, 7.928, 9.768], [5.903, 8.416, 11.422], [2.733, 5.634, 9.531], [7.82, 4.75, 7.546], [2.595, 2.684, 7.823], [5.491, 1.182, 6.66], [2.838, 2.401, 12.334], [7.065, 8.666, 12.514], [4.446, 8.522, 12.074], [6.132, 9.666, 10.404], [7.615, 5.301, 9.065], [2.109, 6.927, 8.803], [10.08, 1.79, 8.659], [6.146, 6.946, 10.755], [6.416, 6.373, 9.273], [4.412, 10.348, 8.622], [3.906, 3.559, 8.142], [4.159, 0.345, 7.085], [9.261, 8.143, 13.672], [9.388, 8.77, 11.001], [9.396, 4.462, 7.383], [5.428, 2.775, 12.744], [4.486, 1.205, 10.884], [6.806, 7.455, 6.776], [1.114, 6.364, 7.671], [6.284, 1.548, 9.156], [2.072, 2.208, 9.259], [2.573, 7.153, 5.641], [4.028, 4.717, 9.263], [5.128, 5.672, 8.61], [0.158, 3.832, 10.181], [10.122, 7.839, 9.887], [6.64, 1.864, 7.591], [7.368, 5.939, 6.521], [1.386, 5.495, 11.873], [1.69, 1.181, 12.417], [8.126, 3.339, 14.534], [8.683, 9.051, 12.464], [9.496, 8.738, 6.848], [3.752, 9.564, 6.193], [1.523, 3.654, 7.149], [3.16, 9.069, 12.961], [0.571, 2.319, 9.85], [4.375, 3.94, 10.64], [0.493, 5.216, 5.453], [6.356, 6.189, 14.062], [6.892, 3.44, 7.314], [2.16, 7.777, 13.076], [9.544, 8.254, 8.41], [1.056, 6.641, 6.079], [9.869, 6.305, 10.327], [8.785, 0.112, 12.875], [0.554, 1.484, 11.249], [3.296, 7.754, 8.058], [2.926, 1.389, 6.932], [8.011, 1.134, 7.193], [1.188, 1.259, 13.933], [4.312, 2.642, 11.625], [10.473, 7.84, 5.896], [5.292, 7.533, 6.161], [9.605, 1.288, 7.165], [10.063, 10.273, 6.783], [5.324, 0.409, 9.799], [0.107, 3.94, 6.445], [7.954, 8.522, 6.306], [10.096, 2.412, 6.057], [4.984, 5.699, 14.725], [0.612, 2.487, 22.561], [5.924, 6.295, 22.538], [1.934, 4.482, 24.403], [8.654, 0.981, 25.784], [7.075, 2.79, 20.156], [4.652, 7.986, 24.209], [3.407, 0.983, 25.794], [6.068, 2.732, 24.684], [8.167, 1.747, 18.836], [9.612, 0.988, 22.1], [0.845, 8.437, 18.059], [9.905, 4.485, 24.198], [0.445, 6.332, 18.061], [9.904, 0.984, 24.202], [4.703, 2.736, 26.16], [5.831, 9.625, 22.596], [4.653, 0.987, 24.206], [0.821, 6.233, 24.684], [9.921, 4.886, 20.197], [9.518, 4.003, 17.079], [6.06, 2.792, 22.562], [9.902, 7.984, 24.199], [1.933, 7.985, 24.404], [5.146, 3.788, 20.204], [9.951, 2.736, 26.158], [7.511, 9.734, 26.208], [7.511, 6.229, 26.213], [6.981, 7.957, 21.68], [6.068, 9.733, 24.686], [3.572, 5.257, 18.456], [7.38, 7.677, 19.818], [2.26, 2.733, 26.22], [10.338, 8.198, 21.86], [5.002, 1.0, 22.132], [0.832, 8.089, 16.13], [2.262, 9.734, 26.219], [0.164, 1.056, 20.454], [3.406, 7.983, 25.796], [7.183, 0.983, 24.393], [4.653, 4.49, 24.209], [1.933, 0.983, 24.406], [4.914, 8.05, 20.63], [0.82, 2.733, 24.688], [3.414, 5.882, 21.979], [9.42, 4.892, 22.091], [3.544, 2.673, 22.199], [9.952, 9.729, 26.159], [8.657, 7.979, 25.785], [9.069, 5.425, 18.294], [7.51, 2.73, 26.207], [2.027, 1.78, 21.167], [3.785, 7.827, 22.207], [0.819, 9.732, 24.687], [3.606, 3.208, 18.579], [7.183, 4.483, 24.394], [0.501, 9.948, 22.617], [7.368, 4.462, 18.984], [10.294, 8.221, 19.866], [7.18, 7.981, 24.4], [3.406, 4.483, 25.795], [9.952, 6.23, 26.156], [8.656, 4.48, 25.783], [0.494, 6.12, 22.488], [8.575, 9.553, 21.7], [4.703, 6.234, 26.17], [0.134, 10.293, 17.653], [2.26, 6.234, 26.215], [4.69, 4.35, 22.08], [8.573, 6.69, 22.059], [8.534, 2.846, 21.602], [4.705, 9.736, 26.165], [6.066, 6.231, 24.692], [6.024, 0.992, 20.398], [3.51, 5.63, 13.778], [2.718, 8.183, 18.399], [4.99, 2.092, 17.718], [0.939, 5.739, 14.372], [3.788, 2.15, 14.955], [5.779, 0.999, 15.101], [9.32, 4.605, 12.299], [10.3, 9.961, 15.072], [8.019, 6.553, 17.038], [5.734, 6.56, 18.316], [4.616, 6.807, 15.906], [4.22, 10.059, 19.019], [2.64, 1.372, 19.136], [3.365, 10.668, 21.417], [3.701, 9.689, 14.332], [7.166, 2.353, 16.509], [8.17, 10.39, 16.234], [5.96, 9.027, 17.65], [1.993, 3.494, 20.042], [4.992, 4.238, 15.449], [0.323, 2.203, 18.257], [6.105, 9.155, 15.197], [2.362, 3.221, 16.964], [1.755, 5.922, 20.161], [1.99, 8.079, 21.524], [2.274, 5.888, 16.401], [8.19, 9.742, 18.664], [8.824, 5.698, 14.622], [7.917, 2.463, 12.534]]}, "run_times": ["melt and quench of 2 cells with the learned potential PET-MAD, 64 runs (174 atoms): 2,699 to 5,147 s each on 4 vCPUs (AMD EPYC, Intel Xeon).", "r²SCAN relaxation, 128 runs (174 atoms): 419 to 4,135 s each on 16 vCPUs (AMD EPYC, Intel Xeon).", "a step, with no result as it stopped with an error, 8 runs: 7 to 9 s each on 16 vCPUs (AMD EPYC, Intel Xeon)."]}